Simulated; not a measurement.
{"formula": "Ba2MgPt", "space_group": "R3m", "property": "Bader charges", "method": {"name": "r²SCAN+rVV10, with Bader's analysis of the density", "program": "our DFT code", "known_error": "In our tests on over 100 crystals, our DFT code's and VASP's mean charges of an element differed by 0.01 e in the median, and by about 0.3 e at most, in perchlorates, where our DFT code's match a calculation with all the electrons."}, "notes": ["Sites are numbered by element in the order of the structure's list, and are given only where an element's atoms differ by 0.05 e or more.", "A Bader charge is not an oxidation state: in a salt it's usually smaller, and in an alloy it also counts how the atoms share the space.", "Our own script averages the atoms' charges, and gives any maximum of the density on a bond between two like atoms of a non-metal or metalloid to those atoms.", "Electrons between the atoms, as in an electride, count as an atom's unless the density has a maximum there.", "The values leave out spin–orbit coupling."], "values": {"mean_charges_e": {"Ba": 0.79, "Mg": 1.09, "Pt": -2.66}, "charges_of_unlike_sites_e": {"Ba1": 0.85, "Ba2": 0.72}, "mean_basin_volumes_Å3": {"Ba": 47.3, "Mg": 14.4, "Pt": 47.2}}, "structure": {"cell": {"a": 4.622, "c": 25.333}, "sites": [["Ba", "3a", 0, 0, 0], ["Ba", "3a", 0, 0, 0.1732], ["Mg", "3a", 0, 0, 0.4199], ["Pt", "3a", 0, 0, 0.7539]], "relaxed_in": "r²SCAN+rVV10", "starting_structure": "a calculated one from the Alexandria database"}, "ground_state": {"method": "r²SCAN+rVV10", "program": "our DFT code", "energy_above_hull_meV_per_atom": 72, "magnetic_order": "none"}, "run_times": {"this_property": ["Our DFT code, r²SCAN+rVV10 single point with Bader charges (4 atoms, 1,728 k-points): 36 s on 4 vCPUs (AMD EPYC)."]}}